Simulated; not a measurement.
{"formula": "BaMg(CO3)2", "space_group": "R-3c", "property": "lattice thermal conductivity", "of": {"temperature_K": 300}, "method": {"name": "the phonons' Boltzmann equation with three-phonon, four-phonon and isotope scattering, and wave-like tunnelling between branches, on forces from r²SCAN", "program": "The DFT code, phono3py 4.13 and FourPhonon 1.3, with our own scripts for the force constants", "known_error": "In our tests near 300 K, some in PBEsol, crystals that were too anharmonic for this method or had imaginary modes came out at 0.3 to 4 times the measured value."}, "notes": ["The crystal is taken as perfectly ordered, and any mixing of its elements on one kind of site, as in a solid solution, would usually lower the conductivity, and greatly if their masses differ widely.", "Wavevectors q are in the reciprocal axes of the conventional cell.", "The remaining notes are on the crystal's structure and ground state.", "The gap in r²SCAN is typically 20 to 30% too narrow, by our tests."], "caution": "Some of these results are doubtful; see the notes after them.", "values": {"conductivity_W_per_m_K": null}, "structure": {"cell": {"a": 5.025, "c": 33.489}, "sites": [["Ba", "6a", 0, 0, 0.25], ["Mg", "6b", 0, 0, 0], ["C", "12c", 0, 0, 0.1306], ["O", "36f", 0.0418, 0.4821, 0.2962]], "relaxed_in": "r²SCAN", "starting_structure": "a calculated one from the Materials Project"}, "ground_state": {"method": "r²SCAN", "program": "dft", "energy_above_hull_meV_per_atom": 1, "magnetic_order": "none"}, "notes_on_the_results": {"notes": ["The conductivity isn't settled, since the calculation gives its phonons a mean width of 29.0% of their frequencies, counting none as over 100%, which is too wide for the method, whose limit is 8%. That width may be the method's error, since the crystal has stiff bonds, with phonons up to 1568 cm⁻¹, and where such bonds swing, as in a molecular ion, this method can overstate four-phonon scattering. Without four-phonon scattering, whose calculated rates are unsure once they are so high, the mean width would be 7.7%. The fitted force constants give no imaginary phonon.", "The solution itself came to 0.89 W/(m K), as a mean over directions. That and the figures below may be far off, and count as no values. In our tests, crystals that were too anharmonic mostly came out at 0.4 to 0.9 times their measured conductivities, but CuI at 4 times. The force constants were fitted to the forces in 70 randomly displaced supercells, with Born charges found by perturbation theory with r²SCAN.", "By direction, the solution came to 1.09 W/(m K) in the plane of a and b, and 0.47 along c.", "The heat capacity is 2.16 MJ/(m³ K). In displacements as large as classical thermal motion's, the cubic forces are 14% of the harmonic ones. The strongest bonds set that figure, which says little of a loosely held atom. Over all the modes, most of which carry little heat, the phonons' widths are on average 29.0% of their frequencies, and would be 7.7% without four-phonon scattering. Four-phonon collisions make 50% of the scattering of those that carry the heat.", "Half of the heat is carried by phonons below 165 cm⁻¹, and nine tenths below 381, in a spectrum that reaches 1568 and whose widest gap runs from 1125 to 1419. Half is carried by free paths of over 0.40 nm, in modes that hold 9.4% of the heat capacity. Half is carried by phonons that are faster than 2.0 km/s, and half by those that live longer than 0.21 ps. These medians follow whichever modes still carry the heat, so more scattering can raise them. Those figures are of the mean over directions. In the worst one, half of the heat is carried by modes that hold 5.1% of the heat capacity, and the carriers' velocities have a median component that way of 1.2 km/s, and their lifetimes a median of 0.21 ps. In the best, those are 5.2%, 1.6 km/s and 0.22 ps.", "By frequency, in steps of 50 cm⁻¹ from zero, the shares of the heat are 12, 18, 13, 18, 9, 7, 3 and 15%, with 5% above 400. By branch, counted from the lowest at each wavevector, the first 6 carry 3, 7, 3, 1, 4 and 3%, and the other 54 together 79%.", "These are the 8 modes with the largest shares of the heat on this mesh of 441 wavevectors, each with its number of equivalent wavevectors, its frequency, speed and lifetime, and their joint share: branch 2 at q = (1/7, 1/7, 1/3), ×12, 42 cm⁻¹, 2.4 km/s, 1.00 ps, 1.4%; branch 7 at q = (1/7, 0, 0), ×6, 69 cm⁻¹, 3.9 km/s, 0.40 ps, 1.3%; branch 7 at q = (1/7, 0, 1/3), ×6, 68 cm⁻¹, 3.8 km/s, 0.40 ps, 1.2%; branch 7 at q = (0, 1/7, 1/3), ×6, 70 cm⁻¹, 3.4 km/s, 0.33 ps, 0.8%; branch 3 at q = (1/7, 0, 1/3), ×6, 42 cm⁻¹, 3.0 km/s, 0.41 ps, 0.8%; branch 2 at q = (0, 1/7, 2/3), ×6, 31 cm⁻¹, 2.5 km/s, 0.72 ps, 0.7%; branch 1 at q = (0, 0, 1/3), ×2, 7 cm⁻¹, 2.0 km/s, 11 ps, 0.7%; branch 2 at q = (0, 0, 1/3), ×2, 7 cm⁻¹, 2.0 km/s, 11 ps, 0.7%. The modes nearest Γ also stand for the longer waves that the mesh misses, so their shares, and those of the lowest frequencies, depend on the mesh. The four-phonon rates are sampled at random, so the lifetime and share of a mode that is scattered mostly that way can be far off.", "It would be 65% higher without four-phonon scattering, the same with one isotope of each element, and the same by relaxation times, which treat every collision as resisting the flow. Tunnelling between modes gives 73% of it, or 0.65 W/(m K), which is left out of the shares of the heat above. In grains of 100 nm, whose walls scatter every phonon, it is 0.88 W/(m K), or 99% as much. Of the heat in those grains, tunnelling aside, half is carried below 165 cm⁻¹ and nine tenths below 381, and the lowest three branches carry 13%. With the bulk crystal's tunnelling, the conductivity within such a grain is 1.09 W/(m K) along a, 1.09 along b and 0.47 along c. Tunnelling isn't calculated again for the mean values without four-phonon scattering, with one isotope of each element and in grains, but is held at 0.65 W/(m K).", "By the fitted force constants, the lowest optical mode at Γ is 35 cm⁻¹, with 50% of its kinetic energy on O and 43% on Ba; and the lowest mode of the waves that double the cell, at q = (0, 0, 3/2), is 30 cm⁻¹, moving the atoms mostly perpendicular to c, with 49% of its kinetic energy on Ba and 37% on O. Under 40 cm⁻¹ the fit can be off by tens of cm⁻¹, and can hide a weak instability.", "At 300 K its phonons are strongly damped. Heat then also shifts their frequencies, which is left out, and can change the value by a third or more. The widths and the four-phonon share may be too high, and the conductivity too low, since the crystal has stiff bonds, with phonons up to 1568 cm⁻¹, and where such bonds swing, as in a molecular ion, this method can overstate four-phonon scattering.", "A separate calculation of its harmonic spectrum, by frozen waves, found no imaginary mode at its own wavevectors.", "The remaining notes are on the crystal's structure and ground state.", "The crystal's relaxation began in space group C2/c with 20 atoms in the primitive cell, and ended within 0.03 Å of the higher symmetry of space group R-3c."]}, "run_times": {"this_property": ["Drawing of randomly displaced supercells: 2 s on 4 vCPUs (Intel Xeon).", "r²SCAN single point, 66 runs: from 8 s (100 atoms, 2 k-points) to 24 s (100 atoms, 2×2×2 k-mesh) on 16 vCPUs, summing to 15 min.", "r²SCAN single point, 8 runs: from 12 s (60 atoms, 3 k-points) to 20 s (80 atoms, 3 k-points) on 4 vCPUs (AMD EPYC), summing to 2.3 min.", "r²SCAN DFPT permittivity and Born charges with their ground state (20 atoms, 36 k-points, further k-points of its own for the field's response): 23 s on 16 vCPUs (AMD EPYC).", "phono3py and FourPhonon, phonon Boltzmann transport with three-phonon scattering and randomly sampled four-phonon processes, after a fit of force constants to given forces (20 atoms, 441 three-phonon q-points): 5.3 min on 16 vCPUs (AMD EPYC).", "Together these used 5.6 vCPU-hours."]}}